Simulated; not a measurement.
{"formula": "MgSe", "space_group": "Fm-3m", "property": "point defect", "of": {"defect": "F on Se's site"}, "method": {"name": "HSE06 supercell at one k-point, with the atoms held where r²SCAN left them after a search in PBEsol, and corrected for its size", "program": "VASP 6.6.1, with our DFT code for the band gap and the permittivities, and pydefect 0.10.1 for the correction", "known_error": "Twenty donors' levels were 0.13 eV from measured ones on average, but the eight deeper than 0.1 eV were 0.3 off and the worst 1.2."}, "notes": ["Charges from +1 to −1 were calculated, in a supercell of 54 atoms whose images lie 11.6 Å apart. There, at one mean-value k-point, away from Γ, VASP relaxed eight defect structures with PBEsol, and then, with r²SCAN, the best at each charge that the defect held. A relaxation stops, often at its first step in the second functional, once it is predicted to gain under 4 meV more in the first or 8 meV in the second, and that gain is counted. One that runs out of steps may have up to 50 meV left. The size correction (after Kumagai and Oba) uses a static permittivity of 17.2.", "Only the nearest neighbours are listed, so longer bonds may be left out.", "The remaining notes are on the crystal's structure and ground state.", "A real form can lie above another if it is made at high pressure or temperature. DFT can also misrank two forms, as r²SCAN puts rutile above anatase, and hcp Co above bcc.", "The gap in r²SCAN is typically 20 to 30% too narrow, by our tests."], "caution": "Some of these results are doubtful; see the notes after them.", "values": {"host_band_gap_eV": 2.66, "stable_charges": [1, 0], "transition_levels": [{"charges": "+1/0", "above_valence_band_eV": 2.64, "below_conduction_band_eV": 0.01, "kind": "shallow donor"}]}, "structure": {"cell": {"a": 5.473}, "sites": [["Mg", "4a", 0, 0, 0], ["Se", "4b", 0.5, 0.5, 0.5]], "relaxed_in": "r²SCAN", "starting_structure": "a measured one from the Crystallography Open Database"}, "ground_state": {"method": "r²SCAN", "program": "our DFT code", "energy_above_hull_meV_per_atom": 11, "magnetic_order": "none"}, "notes_on_the_results": {"notes": ["VASP then ran HSE06 on two of the defect's structures and on the perfect cell, with the atoms held. Those are the states that were stable in r²SCAN or might become so, and the hybrid hasn't tested any other charge. The valence-band top is the perfect cell's highest level, moved by r²SCAN's step from its k-point to the true top, and the gap of 2.7 eV is HSE06's by our DFT code.", "As the Fermi level rises through the gap, the defect's charge goes from +1 to 0. (+1/0) is shallow: no deeper state of its electron was found, and a hydrogen-like model with a calculated band mass of 0.3 free-electron masses binds it by roughly 0.014 eV. No negative state was found to be stable in the gap.", "Counting from the valence-band top, the study from r²SCAN's energies, in the same gap, has (+1/0) shallow, about 0.014 eV from the conduction-band bottom by a hydrogen-like model.", "At a charge of +1, it has 3 Mg at 2.05 to 2.72 Å, where Se had 6 Mg at 2.74 Å (of which 3 Mg are now 3.27 to 3.60 Å away), and lies 0.8 Å off the site.", "A shallow level's depth isn't the hybrid's own, since the model takes its mass and permittivity from the study in r²SCAN. HSE06 often makes so wide a gap too narrow, by a few tenths of an eV or, in the widest, by over 2 eV, so levels may lie further from one edge or both than is given, and one just inside the true gap may be missed.", "The remaining notes are on the crystal's structure and ground state.", "The crystal lies 11 meV per atom above another structure of this formula, one from the Materials Project in space group P6_3mc."]}, "run_times": {"this_property": ["Our DFT code, r²SCAN single point (2 atoms, 6×6×6 k-mesh): 4 s on 4 vCPUs (AMD EPYC).", "Our DFT code, HSE06 single point with band energies (2 atoms, 6×6×6 k-mesh, bands at 1 k-point): 6 s on 16 vCPUs (AMD EPYC).", "Our DFT code, r²SCAN single point with band energies (2 atoms, 432 k-points, bands at 4 k-points): 6 s on 4 vCPUs (AMD EPYC).", "Our DFT code, r²SCAN DFPT Γ-point phonons, permittivity and Born charges with their ground state (2 atoms, 6×6×6 k-mesh, further k-points of its own for the field's response): 9 s on 4 vCPUs (Intel Xeon).", "pydefect, finite-size charge corrections, 9 runs: 2 to 4 s each on 4 vCPUs (AMD EPYC), summing to 29 s.", "Its runs, timed or not, include those on the perfect crystal, and the semilocal search for the defect's structures."]}}